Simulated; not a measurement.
{"formula": "Ra2AsI", "space_group": "R-3m", "property": "refractive index and optical absorption", "method": {"name": "r²SCAN+rVV10 by independent particles, moved to HSE06's gap, without excitons, local fields, phonons or spin–orbit coupling", "program": "dft", "known_error": "In our tests on 54 crystals with direct gaps over 1.2 eV, it missed the refractive index measured below the gap by 3% on average, while Abbe numbers were about a quarter too high, and absorption near the edge was often only half the measured."}, "notes": ["If p, d or f levels of I form a band edge, spin–orbit coupling mixes them, which can brighten a weak or forbidden transition, though not one that parity forbids.", "The onsets share the error of HSE06's gap. In our tests on 150 semiconductors to which it gave 1 to 4 eV, HSE06 missed the measured gap by 0.3 eV on average, and was up to about 1 eV too narrow in ionic ones.", "Coordinates of k are in the reciprocal axes of the conventional cell.", "The remaining notes are on the crystal's structure and ground state.", "Nearly all the compounds of Ra from which the hull is built are copies of like elements' compounds, so a missing competing phase is likelier than usual.", "The gap in r²SCAN+rVV10 is typically 20 to 30% too narrow, by our tests.", "With spin–orbit coupling a gap in r²SCAN+rVV10 is usually too narrow, so it needn't be nearer the real one than the gap without."], "caution": "Some of these results are doubtful; see the notes after them.", "structure": {"cell": {"a": 4.948, "c": 25.495}, "sites": [["Ra", "6c", 0, 0, 0.2648], ["As", "3a", 0, 0, 0], ["I", "3b", 0, 0, 0.5]], "relaxed_in": "r²SCAN+rVV10", "starting_structure": "a guess, made by putting other elements into another crystal's structure, with its cell estimated from like compounds, by learned potentials and a fit to DFT's volumes"}, "values": {"refractive_index_at_long_wavelengths": 2.36, "electronic_permittivity": 5.58, "refractive_index_at_589_nm": 2.71, "refractive_index_at_589_nm_by_polarisation": {"across c": 2.74, "along c": 2.66}, "birefringence_at_long_wavelengths": 0.017, "birefringence_at_589_nm": 0.082, "abbe_number": null, "onset_of_direct_absorption_at_1_per_μm_eV": 1.88, "onset_above_band_gap_eV": 0.02, "onset_of_direct_absorption_at_10_per_μm_eV": 2.61, "direct_absorption_at_589_nm_per_μm": 4.2, "efficiency_of_an_ideal_solar_cell_0.5_μm_thick_by_direct_absorption_percent": 24.8}, "ground_state": {"method": "r²SCAN+rVV10", "program": "dft", "energy_above_hull_meV_per_atom": 0, "magnetic_order": "none"}, "notes_on_the_results": {"notes": ["Every transition is moved up by 0.42 eV, which makes the least direct gap 1.86 eV, as in HSE06. That is also its band gap.", "The transition across r²SCAN+rVV10's least direct gap, at the zone-boundary point k = (0, 0.5, 1), is weak: its Kane energy 2|p|²/m is 0.56 eV, as a mean over polarisations (0.59 across c and 0.49 along c). That is summed over the 2 transitions within about 0.03 eV of the lowest. The first transition at that point whose mean Kane energy is 1 eV or more lies 2.43 eV higher.", "The polarisations' onsets lie close together: their spread, from where one reaches 1 per μm to where all do, is 0.02 eV.", "Up to 9 eV, the mean ε₂, smoothed by 0.1 eV, has peaks of 6.0 at 4.5 eV, 5.7 at 5.1 eV, 5.3 at 6.9 eV and 4.2 at 7.9 eV.", "Light of 589 nm lies above the direct gap, so the index there is the real part of a complex one, which we haven't tested and which can change fast with the wavelength. The mean index rises by 0.0706 from 656 to 486 nm, for an Abbe number of 24.3, which doesn't count, since the crystal absorbs at or near those wavelengths.", "Sunlight (AM1.5G) offers 17.9 mA/cm² above the band gap of 1.86 eV, of which a film 500 nm thick on a mirror, with no reflection at its front, absorbs 17.3. With only the radiative loss of a perfect absorber with that gap, a film's efficiency would be 24.8%.", "Spin–orbit coupling, which is left out, narrows the least direct gap by 0.12 eV, and may move the onsets by as much."]}, "run_times": {"this_property": ["HSE06 single point with band energies (4 atoms, 108 k-points, bands at 2 k-points): 39 s on 16 vCPUs (Intel Xeon).", "r²SCAN+rVV10 single point with independent-particle optics, 2 runs (4 atoms, 108 k-points): 38 s (1 k-point for the optics, 19 empty bands) and 8.4 min (41 empty bands, k·p interpolation between the k-points) on 4 vCPUs (Intel Xeon).", "Together these used 46 vCPU-minutes."]}}